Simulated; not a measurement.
{"formula": "Y4S3", "space_group": "R-3m", "property": "plasma frequency and Fermi velocity", "method": {"name": "r²SCAN+rVV10", "program": "The DFT code and BoltzTraP2 26.3.1", "known_error": "In our tests on 28 metals, its plasma frequencies missed the measured ones by 13% in the median and were mostly too high, most of all in the magnets Fe and FeSn, at 1.7 and 2.6 times the measured."}, "notes": ["BoltzTraP2 interpolated the bands from 2475 irreducible k-points. The sums over the Fermi surface are at 300 K, without spin–orbit coupling. The plasma frequency is Drude's, unscreened. All electrons are taken to have one mean free path λ, which isn't calculated. Correlations that make electrons heavier are left out."], "caution": "The crystal's structure or ground state is in some doubt; see the notes after the results.", "structure": {"cell": {"a": 3.835, "c": 37.969}, "sites": [["Y", "6c", 0, 0, 0.128], ["Y", "6c", 0, 0, 0.378], ["S", "3a", 0, 0, 0], ["S", "6c", 0, 0, 0.2479]], "relaxed_in": "r²SCAN+rVV10", "starting_structure": "a calculated one from the Alexandria database"}, "values": {"plasma_frequency_eV": 2.53, "rms_fermi_velocity_1e5_m_per_s": 4.01, "resistivity_times_mean_free_path_1e-16_ohm_m2": 32.3, "lowest_plasma_frequency_eV": 1.93, "highest_plasma_frequency_eV": 2.78, "resistivity_times_mean_free_path_along_best_axis_1e-16_ohm_m2": 27.1, "resistivity_times_mean_free_path_along_worst_axis_1e-16_ohm_m2": 52.4}, "ground_state": {"method": "r²SCAN+rVV10", "program": "dft", "energy_above_hull_meV_per_atom": 19, "magnetic_order": "none"}, "notes_on_the_results": {"notes": ["The plasma frequency is 2.78 eV in the ab plane and 1.93 along c, with a root mean square of 2.53. On their own k-mesh, these sums have 0.35 states per eV and atom at the Fermi level.", "The resistivity times λ is 27.1 × 10⁻¹⁶ Ω m² in the ab plane and 52.4 along c, with a harmonic mean of 32.3.", "The remaining notes are on the crystal's structure and ground state.", "Another structure of this formula, one built by analogy with a form of Dy₂Y₂S₃, in space group C2/m, lies 17 meV per atom below the crystal."]}, "run_times": {"this_property": ["r²SCAN+rVV10 single point with band energies (7 atoms, 338 k-points, bands at 49 k-points): 14 s on 4 vCPUs (AMD EPYC).", "r²SCAN+rVV10 single point with band energies, 8 runs (7 atoms, 338 k-points): from 6 s (bands at 160 k-points) to 29 s (bands at 2,475 k-points) on 16 vCPUs (AMD EPYC), summing to 92 s.", "BoltzTraP2, band interpolation and Boltzmann transport, 5 runs (7 atoms, 4 bands): from 4 s (49 irreducible k-points) to 45 s (2,475 irreducible k-points) on 4 vCPUs (AMD EPYC), summing to 66 s.", "Together these used 30 vCPU-minutes."]}}